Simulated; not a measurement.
{"formula": "Ba2GaSe4", "space_group": "P2_1/c", "property": "the band gap in the modified Becke–Johnson potential, a semilocal stand-in for a hybrid", "method": {"name": "the mBJ potential, starting from the crystal as relaxed in r²SCAN+rVV10", "program": "VASP 6.6.1", "run_in": "mBJ", "in_general": "Tran and Blaha's potential (2009) is made for gaps. It is self-consistent on the ground state's structure and magnetic order, without spin–orbit coupling. In our tests against measured gaps, it erred by 0.2 eV without bias for 29 common s–p semiconductors, where r²SCAN was 0.55 too low. mBJ averaged 0.7 too low for wide-gap insulators, 0.4 for empty d shells and 1.3 for copper(I). Open d shells can be far off. VASP gives the potential and its levels, and our own scripts find the band edges.", "caveats": ["The authors of mBJ fitted its two parameters to the measured band gaps of 23 solids, and this crystal may have been among them."]}, "structure": {"cell": {"a": 13.229, "b": 6.438, "c": 20.62, "beta": 104.36}, "sites": [["Ba", "4e", 0.0264, 0.2316, 0.1873], ["Ba", "4e", 0.1188, 0.2373, 0.4621], ["Ba", "4e", 0.3534, 0.7437, 0.451], ["Ba", "4e", 0.3929, 0.2353, 0.2839], ["Ga", "4e", 0.1964, 0.6826, 0.6], ["Ga", "4e", 0.3858, 0.1767, 0.5982], ["Se", "4e", 0.0809, 0.7264, 0.1653], ["Se", "4e", 0.1092, 0.7355, 0.4823], ["Se", "4e", 0.1868, 0.049, 0.3255], ["Se", "4e", 0.1879, 0.0795, 0.8248], ["Se", "4e", 0.2289, 0.1893, 0.1261], ["Se", "4e", 0.3727, 0.6953, 0.1161], ["Se", "4e", 0.3844, 0.2461, 0.4852], ["Se", "4e", 0.4571, 0.7354, 0.3214]], "relaxed_in": "r²SCAN+rVV10", "starting_structure": "a calculated one from the Materials Project"}, "values": {"band_gap_in_mBJ_in_eV": 1.69, "excess_of_the_least_direct_gap_over_the_band_gap_in_mBJ_in_eV": 0}, "notes_on_the_results": {"notes": ["Band gap in mBJ, by VASP, on the structure that r²SCAN+rVV10 gave: 1.69 eV, direct, at the zone-boundary point k = (0, 0.5, 0). Here k is in the reciprocal axes of the conventional cell.", "The potential's strength c, which follows from the cell's mean of |∇ρ|/ρ, is 1.25. Becke and Johnson's own potential has c = 1.", "Band gap in r²SCAN+rVV10 itself, by our DFT code in the ground state: 1.29 eV, direct, at the zone-boundary point k = (0, 0.5, 0)."]}, "run_times": {"this_calculation": ["VASP, mBJ ground state and band-edge search (56 atoms, 8 k-points): 96 min on 60 vCPUs (AMD EPYC)."]}}